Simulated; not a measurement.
{"film": "amorphous In–Ga oxide (In:Ga = 3:1)", "defect": "one H in an oxygen vacancy", "series": "Single H atoms in oxygen vacancies in amorphous In–Ga oxide (In:Ga = 3:1), from site to site", "method": "Plane-wave PAW DFT in our DFT code, at the one k-point (¼, ¼, ¼) and at the film's own fixed lattice. r²SCAN found the structures, with the middle of a smooth cutoff at 330 eV in the searches and then at 540 eV. HSE06, DD-PBE0 and HISS are single points at those structures, at 510 eV. DD-PBE0 has 1/ε∞ = 0.255 of exact exchange, by the film's calculated ε∞, and HISS is a double range-separated hybrid. An even number of electrons was relaxed without spin, and then tested for a lower magnetic state in r²SCAN, but in the hybrids only at saddles with a narrow gap. \"HSE06, relaxed\" is no single point, but has each structure converged again in HSE06. At each charge DFT relaxed starting structures about the site, and for a full shell that stayed there a learned potential proposed more. The lowest form at the site was taken, which needn't be the lowest in the cell. Where hops were searched, it then settled, step by step, into any lower minimum that it reaches with its electrons kept, either over less than 0.2 eV or, if that minimum is no hop away, by a way no higher than its lowest hop. Values are for the settled form unless they say otherwise. Only forms with the H on metal were searched, and a hydroxyl beside trapped electrons may lie lower. Further electrons count as the defect's if a metal within 4.2 Å of the H has a good share of them, so their trap may be a new bond beside it. Some starts at −1 moved metals or an O by 1 to 3 Å to make room for one, and how fast such a form arises is unknown. The learned potential followed up only the first round of those starts, and only where that gave a new or lower form. A formation energy has the Fermi level at the conduction edge, counts O from ½O₂ and H from ½H₂ at rest, and has Kumagai and Oba's correction for a charge's images. A level (q/q′) is the Fermi level at which those charges tie. Levels are counted from the same method's conduction edge in the perfect cell, with its atoms at rest, so a negative one is in the gap and a positive one in the band. That edge is at Γ, from a 2×2×2 mesh. Electrons that spread over more than a quarter of the atoms are the band's, and give no value. Atoms' shares and charges, lengths and harmonic wavenumbers are r²SCAN's. A free energy adds the ideal gas and three modes for each atom that comes or goes, and no other change in the film's vibrations or edges. To see whether the glass itself had relaxed, each full shell's form was undone, with any missing O put back in the best of up to 25 holes. A form one hop away wasn't, and may include such a gain. It's the end of one of the lowest few hops, and others may end lower. In, Ga and Zn count as bonded to O within 2.65, 2.35 and 2.5 Å, and to H within 2.45, 2.2 and 2.25. A bond to O is broken or made if it passes that by 0.15 Å on both sides. Coordinates are in Å from the O, the vacant site, the H or the middle of two H.", "film's_making": "The film is modelled by 8 cubic, periodic and stoichiometric cells of 180 atoms, with no surface and no hydrogen of their own. A learned potential cooled each from a melt, at 10 K/ps from 1,900 to 700 K, at no pressure. r²SCAN relaxed the cells to zero pressure, though a cube keeps a shear stress of about 1 GPa, and aged them: it put a vacancy (neutral, and +2) or a proton at each O, or a hydride beside each metal atom, relaxed, undid that and relaxed again, and kept any form that was over 0.04 eV lower with no O–O or metal–metal bond. A wider search can still find lower ones. A sputtered or ALD film isn't made so, and its structure may differ.", "known_errors": "At 34 sites r²SCAN's search was repeated with twice the effort and another seed. Of their 60 forms, 49 kept their energy within 0.05 eV. Seven came out lower, by up to 0.4 eV (about 30% of r²SCAN's gap), and four higher, by up to 0.75. Forms in five compositions were relaxed again in cells eight times as large, in r²SCAN at the lower cutoff and with no new search. Some bare vacancies then gave their electrons to the band, and fell by 0.4 to 1.5 eV (30% of r²SCAN's gap or more), so the small cell can hold forms that a film wouldn't. They were all three neutral ones whose filled level lay within 0.3 eV of the conduction edge, three of 13 from there to 0.7, and seven of nine at +1 within 0.6, but none of 13 deeper forms. With electrons kept at the defect, 39 levels moved by 0.05 eV (root mean square; 4% of that gap), and 81 formation energies by 0.06, but 20 others, in which more than five atoms move over 0.5 Å, by 0.18 (15%). At the same structures, 16 r²SCAN levels differed in VASP by 0.04 eV, and 40 formation energies by 0.07 (root mean squares; 3 and 5% of the gap). From each method's conduction edge, 29 levels lay on average 0.57 eV higher in r²SCAN than in the RPA with G₀W₀'s edge, and 0.40 higher in HSE06 (19 and 14% of G₀W₀'s gap). DD-PBE0's and HISS's differed from the RPA's by 2 and 5% of it (root mean squares), though their gaps are 17% wider. Those tests were made before starts that rearrange the film were added at −1. With about twice the starts, that form's energy then stayed within 0.05 eV at 11 of 16 sites, fell at two, by up to 0.7 eV (about half of r²SCAN's gap), and rose at three, by up to 0.5. In cells eight times as large, 20 forms with two electrons trapped beside one H were relaxed again too. Five of the nine whose filled level lay over r²SCAN's conduction edge or within 0.3 eV of it gave them to the band, but none of 11 deeper ones. With their electrons kept, their levels moved by 0.05 eV (root mean square; 3% of r²SCAN's gap). ", "lab_check": "We found no measured thermodynamic level or formation energy of this defect in an amorphous film, so those and their trends with composition are unchecked. In crystalline ZnO, r²SCAN makes H on an O site a shallow donor, as is observed. Five of hydrogen's harmonic wavenumbers in crystalline ZnO and In₂O₃ were 5.3% from measured ones in r²SCAN (root mean square, with the stretches' anharmonicity taken out), which just misses our bar of 5%. This defect's two were 8% low and 5% high. HSE06's gap of amorphous InGaZnO₄ is 21% under measured ones, and DD-PBE0's and HISS's are 8 to 9% over.", "cell": {"atoms": "In54 Ga18 O108", "side_Å": 13.26, "film's_density_g/cm³": 6.51}, "site": "cell 7, site 156 (In4), an O that was chosen at random, apart from its cell's others", "that_O_in_the_perfect_film": {"its_metals_(and_how_many_O_each_has)": "In at 2.08 Å (5 O), In at 2.21 Å (6 O), In at 2.23 Å (7 O), In at 2.40 Å (6 O)", "Bader_charge_e": -1.28, "electron's_potential_energy_over_the_mean_at_O_eV": 0.12, "atoms_within_3.5_Å_xyz": "O 0.00 0.00 0.00; In -0.08 -0.14 -2.07; In 1.66 -1.24 0.77; In 1.16 1.89 0.16; In -1.91 -1.41 0.34; O 0.23 -2.73 0.22; O -0.82 1.93 1.81; O -2.05 -0.88 -1.72; O 1.52 1.24 -2.07; O 1.02 -0.58 2.63; O 2.96 0.56 0.42; O 2.43 -1.60 -1.28; In -0.92 0.22 3.10; O -0.41 3.17 -0.65; O -2.16 -1.29 2.35"}, "cell's_gap_eV": {"r²SCAN": 1.27, "HSE06": 2.28, "DD-PBE0": 3.02, "HISS": 3.25, "HSE06, relaxed": 2.34}, "calculated_static_permittivity_in_the_correction": 15.0, "charges": [{"charge": "+1", "starting_structures": "28", "hydrogen_is": "H on metal", "hydrogen": [{"nearest_O_Å": 2.655, "its_metals": "In at 1.85 Å (4 O), In at 2.27 Å (5 O), In at 2.28 Å (5 O)", "Bader_charge_e": -0.47}], "from_the_chosen_site_Å": 0.31, "film's_change": {"furthest_move": "O by 0.61 Å", "move_over_0.5_Å": "1 O", "bonds_broken": "1 In–O", "bonds_made": "1 In–O"}, "atoms_within_3.5_Å_xyz": "H 0.00 0.00 0.00; In -0.30 -0.27 -1.80; In 1.48 -1.46 0.92; In 1.33 1.85 0.07; O 1.40 1.01 -2.02; O -1.17 1.67 1.88; O -0.15 -2.77 0.36; O 0.71 -0.69 2.63; O 2.79 0.32 0.39; O -2.24 -1.07 -1.43; O -0.44 2.93 -0.57; O 2.15 -1.90 -1.01; In -2.44 -1.79 0.53; In -1.22 0.03 3.21; O -0.02 -2.06 -2.82", "H's_wavenumbers_cm⁻¹": [1395, 782, 718], "formation_energy_eV": {"r²SCAN": 2.71, "HSE06": 2.56, "DD-PBE0": 2.89, "HISS": 3.08, "HSE06, relaxed": 2.59}, "of_which_the_images'_correction_in_r²SCAN_eV": 0.07, "a_lower_form_one_hop_away": {"hop": "from H on metal to a hydroxyl", "barrier_in_r²SCAN_eV": 0.87, "formation_energy_eV": {"r²SCAN": 2.28, "HSE06": 2.12, "DD-PBE0": 2.49, "HISS": 2.93, "HSE06, relaxed": 2.15}}, "to_add_for_a_free_energy_eV": {"for its O, against 0.2 bar of O₂": {"100 °C": -0.39}, "for its H, against 0.05 bar of H₂": {"100 °C": 0.29, "250 °C": 0.42}, "note": "Those two gases can't be in equilibrium together. In H₂, water sets a far lower potential for O, which wasn't calculated."}}, {"charge": "0", "starting_structures": "5, of which 3 gave electrons to the conduction band", "hydrogen_is": "H on metal", "hydrogen": [{"nearest_O_Å": 2.308, "its_metals": "In at 1.87 Å (5 O), In at 1.92 Å (5 O)", "Bader_charge_e": -0.42}], "trapped_electrons": {"of_the_highest_filled_level": "In with 5 O has 23% (and gains 0.36 e), In with 5 O has 7% (and gains 0.15 e)", "closest_of_those_metals": "In–In at 3.27 Å, against 3.46 in the perfect film"}, "from_the_chosen_site_Å": 0.74, "film's_change": {"furthest_move": "O by 1.78 Å", "move_over_0.5_Å": "4 O", "bonds_broken": "3 In–O", "bonds_made": "3 In–O"}, "trapped_electrons'_Kohn–Sham_level_eV": {"r²SCAN": 0.23, "HSE06": -0.1, "DD-PBE0": -0.75, "HISS": -0.53, "HSE06, relaxed": -0.25}, "formation_energy_eV": {"r²SCAN": 5.03, "HSE06": 4.78, "DD-PBE0": 4.81, "HISS": 5.09, "HSE06, relaxed": 4.77}}, {"charge": "−1", "starting_structures": "68, of which 47 gave electrons to the conduction band and 2 trapped their charge elsewhere in the film", "hydrogen_is": "H on metal", "hydrogen": [{"nearest_O_Å": 2.404, "its_metals": "In at 1.74 Å (4 O), In at 2.32 Å (5 O)", "Bader_charge_e": -0.42}], "trapped_electrons": {"of_the_highest_filled_level": "In with 4 O has 16% (and gains 0.55 e), In with 5 O has 10% (and gains 0.32 e), In with 5 O has 4% (and gains 0.15 e)", "closest_of_those_metals": "In–In at 3.02 Å, against 3.26 in the perfect film"}, "from_the_chosen_site_Å": 1.3, "film's_change": {"furthest_move": "In by 0.46 Å"}, "atoms_within_3.5_Å_xyz": "H 0.00 0.00 0.00; In -1.27 -1.17 -0.21; In 0.04 0.33 2.30; O 0.17 2.12 1.13; O -1.43 -1.13 1.88; In 1.02 0.11 -2.45; O 2.02 -0.32 1.75; O -1.01 -0.65 -2.42; O 1.47 -2.51 -0.52; In 2.84 -1.00 -0.01; O -2.63 1.40 0.83; In -1.41 2.86 -0.08; In 2.40 2.13 -0.68; O -3.33 -0.65 -0.70; O -1.59 2.32 -2.04", "H's_wavenumbers_cm⁻¹": [1743, 762, 487], "trapped_electrons'_Kohn–Sham_level_eV": {"r²SCAN": 0.39, "HSE06": 0.04, "DD-PBE0": -0.6, "HISS": -0.29, "HSE06, relaxed": -0.24}, "formation_energy_eV": {"r²SCAN": 4.92, "HSE06": 4.46, "DD-PBE0": 4.18, "HISS": 4.48, "HSE06, relaxed": 4.39}, "of_which_the_images'_correction_in_r²SCAN_eV": 0.08, "to_add_for_a_free_energy_eV": {"for its O, against 0.2 bar of O₂": {"100 °C": -0.39}, "for its H, against 0.05 bar of H₂": {"100 °C": 0.3}, "note": "Those two gases can't be in equilibrium together. In H₂, water sets a far lower potential for O, which wasn't calculated."}}], "level_(+1/−1)_from_the_conduction_edge_eV": {"r²SCAN": 1.11, "HSE06": 0.95, "DD-PBE0": 0.64, "HISS": 0.7, "HSE06, relaxed": 0.9}, "that_level_with_the_lower_forms_one_hop_away_eV": {"r²SCAN": 1.32, "HSE06": 1.17, "DD-PBE0": 0.85, "HISS": 0.78, "HSE06, relaxed": 1.12}, "stable_charge_at_the_conduction_edge,_before_any_hop": {"r²SCAN": "+1", "HSE06": "+1", "DD-PBE0": "+1", "HISS": "+1", "HSE06, relaxed": "+1"}, "those_methods_agree_on_it": true, "formation_energy_of_this_site's_vacancy_with_no_H,_before_any_settling_elsewhere,_by_charge_eV": {"+2": {"r²SCAN": 2.56, "HSE06": 2.61, "DD-PBE0": 3.28, "HISS": 3.68, "HSE06, relaxed": 2.64}, "0": {"r²SCAN": 3.41, "HSE06": 3.14, "DD-PBE0": 3.19, "HISS": 3.64, "HSE06, relaxed": 3.12}}, "energy_of_filling_it_from_H₂,_for_each_H,_with_electrons_at_the_conduction_edge_eV": {"from charge 0 to +1": {"r²SCAN": -0.7, "HSE06": -0.58, "DD-PBE0": -0.3, "HISS": -0.56, "HSE06, relaxed": -0.53}, "from charge +2 to +1": {"r²SCAN": 0.14, "HSE06": -0.05, "DD-PBE0": -0.39, "HISS": -0.6, "HSE06, relaxed": -0.05}}, "notes": ["At charge 0, in r²SCAN, HSE06, HISS and relaxed HSE06, the highest filled level lies over the conduction edge or within 0.6 eV of it, so in a larger cell the band may take its electrons.", "At charge −1, in r²SCAN, HSE06, HISS and relaxed HSE06, the highest filled level lies over the conduction edge or within 0.3 eV of it, so in a larger cell the band may take its electrons."], "note_on_the_runs": "A run of rough relaxations has up to four, with the time of all and the steps of the longest.", "run_times": ["rough r²SCAN relaxations of a search, in our DFT code, 18 runs (180 atoms): 47 to 796 s each on 8 vCPUs (AMD EPYC, Intel Xeon).", "relaxations with a learned potential, and not DFT, 2 runs (180 atoms): 5 to 6 s each on one shared H100.", "rough r²SCAN relaxations of a search, in our DFT code, 29 runs (180 atoms): 87 to 2,831 s each on 4 vCPUs (AMD EPYC, Intel Xeon).", "r²SCAN relaxation and single point, in our DFT code, 3 runs (180 atoms): 209 to 823 s each on 8 vCPUs (AMD EPYC, Intel Xeon).", "single points in HSE06, DD-PBE0, HISS, with the search for lower states, in our DFT code, 3 runs (180 atoms): 53 to 89 s each on one H100.", "HSE06 relaxation and single point, in our DFT code, 3 runs (180 atoms): 25 to 40 s each on one H100.", "r²SCAN force constants by finite differences, in our DFT code, 3 runs (180 atoms): 294 to 475 s each on 8 vCPUs (Intel Xeon).", "the molecule O₂ in each method, in our DFT code (2 atoms): 43 s on one H200.", "the molecule H₂ in each method, in our DFT code (2 atoms): 44 s on one H200.", "rough r²SCAN relaxations of a search, in our DFT code (180 atoms): 9 s on one H200.", "r²SCAN relaxation and single point, in our DFT code (180 atoms): 24 s on one H200.", "single points in HSE06, DD-PBE0, HISS, with the search for lower states, in our DFT code (180 atoms): 54 s on one H200.", "HSE06 relaxation and single point, in our DFT code (180 atoms): 24 s on one H200.", "single points in r²SCAN, HSE06, DD-PBE0, HISS, with the search for lower states, in our DFT code (180 atoms): 154 s on one H200.", "single points in HSE06, with the search for lower states, in our DFT code (180 atoms): 47 s on one H200."]}